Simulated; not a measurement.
{"formula": "Zr6CBr12", "space_group": "R-3", "property": "relaxed structure and formation energy", "method": {"name": "r²SCAN+rVV10", "program": "dft"}, "notes": ["A learned potential took the relaxation's first steps, and DFT finished it. No distortion of lower symmetry was looked for, except any that an order of spins or orbitals brings, so the crystal may be unstable against one.", "The hull is built from a list of measured and predicted phases of these elements, in the same method. Most of those were relaxed by a learned potential and then loosely by DFT, which in a few left the potential's cell as it was.", "In our tests the cohesive energies of 22 transition metals missed by 0.4 eV per atom on average, and a compound carries its elements' errors in proportion.", "A label such as Br1 counts that element's sites, in the structure's order.", "Our list of phases has no other structure of this formula, so none was compared."], "caution": "Some of these results are doubtful; see the notes after them.", "values": {"formation_energy_eV_per_atom": -1.543, "energy_above_hull_meV_per_atom": 28, "cohesive_energy_eV_per_atom": 4.77, "band_gap_eV": 0.5, "gap_is_direct": false, "least_direct_gap_eV": 0.59, "density_g_per_cm3": 5.07, "volume_Å3_per_atom": 26.15, "magnetic_order": "none", "dimensions_of_bonding": 3, "is_polar": false, "nearest_neighbours_Å": {"Zr–C": 2.24, "Zr–Br": 2.67}, "neighbours": {"Zr": "1 C at 2.24 Å, 5 Br at 2.67 to 3.04 Å and 4 Zr (2 at 3.16 and 2 at 3.17 Å) [ZrCBr₅ octahedron, uneven bonds, angles 80 to 100°]", "C": "6 Zr at 2.24 Å", "Br1": "3 Zr (1 at 2.73, 1 at 2.77 and 1 at 3.04 Å)", "Br2": "2 Zr at 2.67 and 2.68 Å (73° apart)"}, "lowest_mixture_of_other_formulas": [{"formula": "Zr6CBr14", "space_group": "Cmce", "share_of_atoms": 0.553, "formation_energy_eV_per_atom": -1.628, "structure_is_by_analogy": true}, {"formula": "ZrBr2", "space_group": "R3m", "share_of_atoms": 0.316, "formation_energy_eV_per_atom": -1.515, "structure_is_from": "our own calculations"}, {"formula": "Zr2CBr2", "space_group": "R-3m", "share_of_atoms": 0.132, "formation_energy_eV_per_atom": -1.463, "structure_is_from": "Alexandria"}], "energy_above_that_mixture_meV_per_atom": 28}, "structure": {"cell": {"a": 13.591, "c": 9.318}, "sites": [["Zr", "18f", 0.0423, 0.1503, 0.8609], ["C", "3a", 0, 0, 0], ["Br", "18f", 0.0199, 0.585, 0.665], ["Br", "18f", 0.0506, 0.1782, 0.3274]], "relaxed_in": "r²SCAN+rVV10", "before_relaxation": {"source": "a guess, made by putting other elements into another crystal's structure, and relaxing or resizing it with learned potentials", "space_group": "R-3", "cell": {"a": 13.894, "c": 9.629}, "sites": [["Zr", "18f", 0.0411, 0.1473, 0.8659], ["C", "3a", 0, 0, 0], ["Br", "18f", 0.0262, 0.5858, 0.6654], ["Br", "18f", 0.0491, 0.1745, 0.3164]]}}, "notes_on_the_results": {"notes": ["With a gap as narrow as this crystal's, r²SCAN+rVV10 can put the wrong valley lowest, as it does in Ge.", "Through its 1 C and 5 Br, Zr shares edges with 5 Zr, and corners with 3 Zr (Zr–C/Br–Zr 170 to 180°).", "The formation energy is relative to ω-Zr (lower in r²SCAN+rVV10 than its usual form), graphite and solid Br₂.", "No lower state came from starting with parallel or opposed spins.", "The band gap is indirect, from a point near k = (0, 1, 0.04) to the zone-boundary point k = (0.5, 0, 0.5). The least direct gap lies at the zone-boundary point k = (0.5, 0.5, 0). Here k is in the reciprocal axes of the conventional cell.", "At its size, the gap in r²SCAN+rVV10 is typically 20 to 40% too narrow, by our tests, and can be under half the real one."], "on_the_method": {"known_error": "On compounds with a large volume per atom in our tests, it missed measured formation enthalpies by 0.06 eV per atom and volumes by 1.7% on average. Its competing phases and elements may have used any of our builds. Put on one zero, their energies agreed within 0.13 meV per atom in nine of ten, but about one magnetic run in fifty ended in another state."}}, "run_times": {"relaxation_and_ground_state": ["The learned potential PET-MAD, first guess at the structure, which DFT may not use (19 atoms): 11 s on 4 vCPUs (AMD EPYC).", "r²SCAN+rVV10 single point, 4 runs (19 atoms): from 6 s (100 k-points) to 15 s (3×3×3 k-mesh, spin-polarised, light settings) on 16 vCPUs (Intel Xeon), summing to 37 s.", "r²SCAN+rVV10 single point (19 atoms, 3×3×3 k-mesh, light settings): 6 s on 4 vCPUs (AMD EPYC).", "r²SCAN+rVV10 relaxation (19 atoms, 54 k-points, 6 steps): 14 s on 16 vCPUs (Intel Xeon).", "r²SCAN+rVV10 single point with band energies, 2 runs (19 atoms, 54 k-points): 9 s (bands at 22 k-points) and 15 s (bands at 46 k-points) on 16 vCPUs (Intel Xeon).", "Together these used 21 vCPU-minutes."]}}